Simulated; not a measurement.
{"formula": "SrPd2Al9", "space_group": "I4_1/amd", "property": "plasma frequency and Fermi velocity", "method": {"name": "r²SCAN", "program": "The DFT code and BoltzTraP2 26.3.1", "known_error": "In our tests on 28 metals, its plasma frequencies missed the measured ones by 13% in the median and were mostly too high, most of all in the magnets Fe and FeSn, at 1.7 and 2.6 times the measured."}, "notes": ["BoltzTraP2 interpolated the bands from 2376 irreducible k-points. The sums over the Fermi surface are at 300 K, without spin–orbit coupling. The plasma frequency is Drude's, unscreened. All electrons are taken to have one mean free path λ, which isn't calculated. Correlations that make electrons heavier are left out."], "values": {"plasma_frequency_eV": 3.57, "rms_fermi_velocity_1e5_m_per_s": 4.57, "resistivity_times_mean_free_path_1e-16_ohm_m2": 19.5, "lowest_plasma_frequency_eV": 2.79, "highest_plasma_frequency_eV": 4.76, "resistivity_times_mean_free_path_along_best_axis_1e-16_ohm_m2": 12.5, "resistivity_times_mean_free_path_along_worst_axis_1e-16_ohm_m2": 26.9}, "structure": {"origin_choice": 2, "cell": {"a": 10.784, "c": 7.174}, "sites": [["Sr", "4a", 0, 0.75, 0.125], ["Pd", "8d", 0, 0, 0.5], ["Al", "4b", 0, 0.25, 0.375], ["Al", "32i", 0.1228, 0.0478, 0.1847]], "relaxed_in": "r²SCAN", "starting_structure": "a calculated one from the Alexandria database"}, "ground_state": {"method": "r²SCAN", "program": "dft", "energy_above_hull_meV_per_atom": 22, "magnetic_order": "none"}, "notes_on_the_results": {"notes": ["The plasma frequency is 2.79 eV in the ab plane and 4.76 along c, with a root mean square of 3.57. On their own k-mesh, these sums have 0.41 states per eV and atom at the Fermi level.", "The resistivity times λ is 26.9 × 10⁻¹⁶ Ω m² in the ab plane and 12.5 along c, with a harmonic mean of 19.5."]}, "run_times": {"this_property": ["r²SCAN single point with band energies, 13 runs (24 atoms, 108 k-points): from 12 s (bands at 29 k-points) to 51 s (bands at 792 k-points) on 16 vCPUs (AMD EPYC), summing to 6.4 min.", "BoltzTraP2, band interpolation and Boltzmann transport, 6 runs (24 atoms): from 2 s (10 bands, 29 irreducible k-points) to 46 s (10 bands, 2,376 irreducible k-points) on 4 vCPUs (Intel Xeon), summing to 69 s.", "Together these used 1.8 vCPU-hours."]}}